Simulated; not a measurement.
{"formula": "Mg2V3O8", "space_group": "C2/m", "property": "electronic permittivity and Born charges", "method": {"name": "HSE06 perturbation theory, with the ions held, on the structure from r²SCAN+U (U = 1 eV on V), in its magnetic order and averaged over that order's domains", "program": "dft", "known_error": "In our tests of HSE06 on 15 magnetic insulators, beside four in which it gave no value or didn't finish, the electronic permittivity was typically 6% from the measured one, and no crystal's mean error was much over 10%, except in two compounds of Eu, whose values were 20 and 51% too high."}, "notes": ["The indices and the reflectance, at normal incidence, hold well below the gap and above the vibrations, and the polarisability is by Clausius and Mossotti's relation. A single permittivity is a mean over directions, and the single index and the reflectance follow from the mean electronic permittivity. The principal indices are listed lowest first, and the birefringence is their spread.", "Tensors have x along a and y in the plane of a and b, and a Born tensor is that of the atom at its site's listed position, with a row for each direction of the field. An element's sites are numbered in the structure's order.", "The structure's stability wasn't tested in HSE06.", "The remaining notes are on the crystal's structure and ground state.", "r²SCAN+U can choose the wrong magnetic order, or give one to a crystal that really has none.", "A U can give moments to a compound with one d electron that really has none, as it does the metal SrVO₃, and VO₂, whose ions really pair."], "caution": "Some of these results are doubtful; see the notes after them.", "values": {"electronic_permittivity": 4.54, "refractive_index": 2.13, "principal_refractive_indices": [1.86, 2.208, 2.302], "birefringence": 0.441, "reflectance_below_the_gap": 0.131, "electronic_polarisability_Å3_per_formula_unit": 17.8, "electronic_permittivity_tensor": [[3.5, 0, -0.27], [0, 4.88, 0], [-0.27, 0, 5.26]], "born_charges_e": [{"site": "Mg", "mean": 2.46, "tensor": [[2.89, 0, 0.28], [0, 2.03, 0], [0.65, 0, 2.46]]}, {"site": "V1", "mean": 4.92, "tensor": [[3.26, 0, -1.43], [0, 4.31, 0], [-2.1, 0, 7.18]]}, {"site": "V2", "mean": 4.46, "tensor": [[2.16, 0, -0.21], [0, 5.65, 0], [0.03, 0, 5.58]]}, {"site": "O1", "mean": -2.44, "tensor": [[-1.41, 0, 0.21], [0, -2.31, 0], [0.26, 0, -3.6]]}, {"site": "O2", "mean": -2.18, "tensor": [[-1.81, 0, 0.4], [0, -3.33, 0], [0.42, 0, -1.41]]}, {"site": "O3", "mean": -2.38, "tensor": [[-1.73, -0.47, 0.02], [-0.37, -2.09, 0.8], [-0.15, 0.5, -3.31]]}]}, "structure": {"cell": {"a": 10.312, "b": 5.971, "c": 4.773, "beta": 110.72}, "sites": [["Mg", "4i", 0.2754, 0, 0.8456], ["V", "2a", 0, 0, 0], ["V", "4h", 0, 0.27, 0.5], ["O", "4i", 0.1065, 0, 0.4006], ["O", "4i", 0.3961, 0, 0.5834], ["O", "8j", 0.1165, 0.2238, 0.8932]], "relaxed_in": "r²SCAN+U (U = 1 eV on V)", "starting_structure": "a calculated one from the Alexandria database"}, "ground_state": {"method": "r²SCAN+U", "program": "dft", "energy_above_hull_meV_per_atom": 55, "magnetic_order": "antiferromagnetic"}, "notes_on_the_results": {"notes": ["Where the gap without exact exchange is narrow or closed, as it is here, HSE06's electronic permittivity can be far off.", "The remaining notes are on the crystal's structure and ground state.", "The crystal's relaxation began in space group P2 with 26 atoms in the primitive cell, and ended within 0.03 Å of the higher symmetry of space group C2/m.", "Another structure of this formula, one from the Materials Project in space group P31c, lies 12 meV per atom below the crystal.", "Relaxing the crystal in its magnetic order failed or led to another order, so its structure is not its own minimum."]}, "run_times": {"this_property": ["HSE06 single point (26 atoms, 30 k-points, spin-polarised): 5.9 min on 16 vCPUs (AMD EPYC).", "HSE06 DFPT permittivity and Born charges with their ground state (26 atoms, 30 k-points, further k-points of its own for the field's response, spin-polarised): 5.9 min on 32 vCPUs (AMD EPYC).", "Together these used 4.7 vCPU-hours."]}}